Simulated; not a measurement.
{"series": "on α-cristobalite SiO₂(101) with 4.9 single silanols per nm²: first SiHMe(OEt)₂ binds at O–H and loses OEt as EtOH; and in this step O₃ enters the grafted atom's bond to L", "what_changes": "which ligand L reacts", "about": "These values are gathered from the members' own records, and the series may have further members that aren't given here. A pair of members is compared in the methods that have both. The methods disagree on it if two put it in opposite orders, each by more than any stated margin, and it's otherwise too close to tell if one is within that margin. Signs are counted likewise. A percentage is null where the mean size is within the margin. Agreement between methods doesn't show that they're right.", "quantities": [{"quantity": "the barrier from the lowest earlier minimum on the surface to the saddle, in eV", "methods_and_checks": ["Plane-wave PAW DFT on slabs in the DFT code, with no zero-point terms. A learned potential proposed the structures, r²SCAN+rVV10 converged them, and any other method is a single point on those. This sort of step hasn't been checked against measurements. Where 17 of our saddles' energies from the gas were set against experiments, mostly for small molecules on silicon and metals, r²SCAN+rVV10 was off by 0.38 eV on average (70% of their mean size), and too low in 16. On the same structures the error was 0.30 eV (55%) in rev-vdW-DF2, 0.28 eV (51%) in RPBE. RPBE has no dispersion term, so can put a state that dispersion binds, as it does a large adsorbed molecule, far too high. The methods' agreement is therefore also counted without it. A value “on a cluster” is a hybrid's on the slab, corrected to the named method on a cluster that is cut from it, and so isn't independent of that hybrid's."], "members": [{"member": "H", "note": "Its own record lists a doubt.", "r²SCAN+rVV10": 0.28, "HSE06-D3(BJ)": 0.37, "rev-vdW-DF2": 0.2, "RPBE": 0.02, "ωB97M-V": 0.69}, {"member": "Me", "note": "Its own record lists a doubt.", "r²SCAN+rVV10": 0.77, "HSE06-D3(BJ)": 1.06, "rev-vdW-DF2": 0.81, "RPBE": 0.82, "ωB97M-V": 1.23}], "agreement": {"margin": 0.03, "all methods but RPBE": {"on_each_member's_sign": {"agree": 2, "disagree": 0}, "on_each_pair's_order": {"agree": 1, "disagree": 0}}, "all methods": {"on_each_member's_sign": {"agree": 1, "disagree": 0, "too_close_to_tell": 1}, "on_each_pair's_order": {"agree": 1, "disagree": 0}}, "HSE06-D3(BJ) against r²SCAN+rVV10": {"on_each_member's_sign": {"agree": 2, "disagree": 0}, "on_each_pair's_order": {"agree": 1, "disagree": 0}, "mean_difference": 0.19, "mean_absolute_difference_as_percent_of_the_mean_size": 36.2, "mean_absolute_difference_in_changes_between_members_as_percent_of_their_mean_size": 40.8}, "rev-vdW-DF2 against r²SCAN+rVV10": {"on_each_member's_sign": {"agree": 2, "disagree": 0}, "on_each_pair's_order": {"agree": 1, "disagree": 0}, "mean_difference": -0.02, "mean_absolute_difference_as_percent_of_the_mean_size": 11.4, "mean_absolute_difference_in_changes_between_members_as_percent_of_their_mean_size": 24.5}, "ωB97M-V against r²SCAN+rVV10": {"on_each_member's_sign": {"agree": 2, "disagree": 0}, "on_each_pair's_order": {"agree": 1, "disagree": 0}, "mean_difference": 0.435, "mean_absolute_difference_as_percent_of_the_mean_size": 82.9, "mean_absolute_difference_in_changes_between_members_as_percent_of_their_mean_size": 10.2}, "RPBE against r²SCAN+rVV10": {"on_each_member's_sign": {"agree": 1, "disagree": 0, "too_close_to_tell": 1}, "on_each_pair's_order": {"agree": 1, "disagree": 0}, "mean_difference": -0.105, "mean_absolute_difference_as_percent_of_the_mean_size": 29.5, "mean_absolute_difference_in_changes_between_members_as_percent_of_their_mean_size": 63.3}}}, {"quantity": "the largest rise on the whole way from the reactants to the products, any desorption included, in eV", "methods_and_checks": ["Plane-wave PAW DFT on slabs in the DFT code, with no zero-point terms. A learned potential proposed the structures, r²SCAN+rVV10 converged them, and any other method is a single point on those. This sort of step hasn't been checked against measurements. Where 17 of our saddles' energies from the gas were set against experiments, mostly for small molecules on silicon and metals, r²SCAN+rVV10 was off by 0.38 eV on average (70% of their mean size), and too low in 16. On the same structures the error was 0.30 eV (55%) in rev-vdW-DF2, 0.28 eV (51%) in RPBE. RPBE has no dispersion term, so can put a state that dispersion binds, as it does a large adsorbed molecule, far too high. The methods' agreement is therefore also counted without it. A value “on a cluster” is a hybrid's on the slab, corrected to the named method on a cluster that is cut from it, and so isn't independent of that hybrid's."], "members": [{"member": "H", "note": "Its own record lists a doubt.", "r²SCAN+rVV10": 0.28, "HSE06-D3(BJ)": 0.37, "rev-vdW-DF2": 0.2, "RPBE": 0.24, "ωB97M-V": 0.69}, {"member": "Me", "note": "Its own record lists a doubt.", "r²SCAN+rVV10": 0.77, "HSE06-D3(BJ)": 1.06, "rev-vdW-DF2": 0.81, "RPBE": 1.04, "ωB97M-V": 1.23}], "agreement": {"margin": 0.03, "all methods but RPBE": {"on_each_member's_sign": {"agree": 2, "disagree": 0}, "on_each_pair's_order": {"agree": 1, "disagree": 0}}, "all methods": {"on_each_member's_sign": {"agree": 2, "disagree": 0}, "on_each_pair's_order": {"agree": 1, "disagree": 0}}, "HSE06-D3(BJ) against r²SCAN+rVV10": {"on_each_member's_sign": {"agree": 2, "disagree": 0}, "on_each_pair's_order": {"agree": 1, "disagree": 0}, "mean_difference": 0.19, "mean_absolute_difference_as_percent_of_the_mean_size": 36.2, "mean_absolute_difference_in_changes_between_members_as_percent_of_their_mean_size": 40.8}, "rev-vdW-DF2 against r²SCAN+rVV10": {"on_each_member's_sign": {"agree": 2, "disagree": 0}, "on_each_pair's_order": {"agree": 1, "disagree": 0}, "mean_difference": -0.02, "mean_absolute_difference_as_percent_of_the_mean_size": 11.4, "mean_absolute_difference_in_changes_between_members_as_percent_of_their_mean_size": 24.5}, "ωB97M-V against r²SCAN+rVV10": {"on_each_member's_sign": {"agree": 2, "disagree": 0}, "on_each_pair's_order": {"agree": 1, "disagree": 0}, "mean_difference": 0.435, "mean_absolute_difference_as_percent_of_the_mean_size": 82.9, "mean_absolute_difference_in_changes_between_members_as_percent_of_their_mean_size": 10.2}, "RPBE against r²SCAN+rVV10": {"on_each_member's_sign": {"agree": 2, "disagree": 0}, "on_each_pair's_order": {"agree": 1, "disagree": 0}, "mean_difference": 0.115, "mean_absolute_difference_as_percent_of_the_mean_size": 29.5, "mean_absolute_difference_in_changes_between_members_as_percent_of_their_mean_size": 63.3}}}, {"quantity": "the saddle's energy from the gas, in eV", "methods_and_checks": ["Plane-wave PAW DFT on slabs in the DFT code, with no zero-point terms. A learned potential proposed the structures, r²SCAN+rVV10 converged them, and any other method is a single point on those. This sort of step hasn't been checked against measurements. Where 17 of our saddles' energies from the gas were set against experiments, mostly for small molecules on silicon and metals, r²SCAN+rVV10 was off by 0.38 eV on average (70% of their mean size), and too low in 16. On the same structures the error was 0.30 eV (55%) in rev-vdW-DF2, 0.28 eV (51%) in RPBE. RPBE has no dispersion term, so can put a state that dispersion binds, as it does a large adsorbed molecule, far too high. The methods' agreement is therefore also counted without it. A value “on a cluster” is a hybrid's on the slab, corrected to the named method on a cluster that is cut from it, and so isn't independent of that hybrid's."], "members": [{"member": "H", "note": "Its own record lists a doubt.", "r²SCAN+rVV10": -0.05, "HSE06-D3(BJ)": 0.17, "rev-vdW-DF2": -0.05, "RPBE": 0.24, "ωB97M-V": 0.41}, {"member": "Me", "note": "Its own record lists a doubt.", "r²SCAN+rVV10": 0.46, "HSE06-D3(BJ)": 0.88, "rev-vdW-DF2": 0.59, "RPBE": 1.04, "ωB97M-V": 0.97}], "agreement": {"margin": 0.03, "all methods but RPBE": {"on_each_member's_sign": {"agree": 1, "disagree": 1}, "on_each_pair's_order": {"agree": 1, "disagree": 0}}, "all methods": {"on_each_member's_sign": {"agree": 1, "disagree": 1}, "on_each_pair's_order": {"agree": 1, "disagree": 0}}, "HSE06-D3(BJ) against r²SCAN+rVV10": {"on_each_member's_sign": {"agree": 1, "disagree": 1}, "on_each_pair's_order": {"agree": 1, "disagree": 0}, "mean_difference": 0.32, "mean_absolute_difference_as_percent_of_the_mean_size": 125.5, "mean_absolute_difference_in_changes_between_members_as_percent_of_their_mean_size": 39.2}, "rev-vdW-DF2 against r²SCAN+rVV10": {"on_each_member's_sign": {"agree": 2, "disagree": 0}, "on_each_pair's_order": {"agree": 1, "disagree": 0}, "mean_difference": 0.065, "mean_absolute_difference_as_percent_of_the_mean_size": 25.5, "mean_absolute_difference_in_changes_between_members_as_percent_of_their_mean_size": 25.5}, "ωB97M-V against r²SCAN+rVV10": {"on_each_member's_sign": {"agree": 1, "disagree": 1}, "on_each_pair's_order": {"agree": 1, "disagree": 0}, "mean_difference": 0.485, "mean_absolute_difference_as_percent_of_the_mean_size": 190.2, "mean_absolute_difference_in_changes_between_members_as_percent_of_their_mean_size": 9.8}, "RPBE against r²SCAN+rVV10": {"on_each_member's_sign": {"agree": 1, "disagree": 1}, "on_each_pair's_order": {"agree": 1, "disagree": 0}, "mean_difference": 0.435, "mean_absolute_difference_as_percent_of_the_mean_size": 170.6, "mean_absolute_difference_in_changes_between_members_as_percent_of_their_mean_size": 56.9}}}, {"quantity": "the adsorption energy, in eV", "methods_and_checks": ["Plane-wave PAW DFT on slabs in the DFT code, with no zero-point terms. A learned potential proposed the structures, r²SCAN+rVV10 converged them, and any other method is a single point on those. This sort of step hasn't been checked against measurements. Where 17 of our saddles' energies from the gas were set against experiments, mostly for small molecules on silicon and metals, r²SCAN+rVV10 was off by 0.38 eV on average (70% of their mean size), and too low in 16. On the same structures the error was 0.30 eV (55%) in rev-vdW-DF2, 0.28 eV (51%) in RPBE. RPBE has no dispersion term, so can put a state that dispersion binds, as it does a large adsorbed molecule, far too high. The methods' agreement is therefore also counted without it. A value “on a cluster” is a hybrid's on the slab, corrected to the named method on a cluster that is cut from it, and so isn't independent of that hybrid's."], "members": [{"member": "H", "note": "Its own record lists a doubt.", "r²SCAN+rVV10": -0.33, "HSE06-D3(BJ)": -0.2, "rev-vdW-DF2": -0.24, "RPBE": 0.22, "ωB97M-V": -0.28}, {"member": "Me", "note": "Its own record lists a doubt.", "r²SCAN+rVV10": -0.3, "HSE06-D3(BJ)": -0.18, "rev-vdW-DF2": -0.22, "RPBE": 0.22, "ωB97M-V": -0.25}], "agreement": {"margin": 0.03, "all methods but RPBE": {"on_each_member's_sign": {"agree": 2, "disagree": 0}, "on_each_pair's_order": {"agree": 0, "disagree": 0, "too_close_to_tell": 1}}, "all methods": {"on_each_member's_sign": {"agree": 0, "disagree": 2}, "on_each_pair's_order": {"agree": 0, "disagree": 0, "too_close_to_tell": 1}}, "HSE06-D3(BJ) against r²SCAN+rVV10": {"on_each_member's_sign": {"agree": 2, "disagree": 0}, "on_each_pair's_order": {"agree": 0, "disagree": 0, "too_close_to_tell": 1}, "mean_difference": 0.125, "mean_absolute_difference_as_percent_of_the_mean_size": 39.7, "mean_absolute_difference_in_changes_between_members_as_percent_of_their_mean_size": 33.3}, "rev-vdW-DF2 against r²SCAN+rVV10": {"on_each_member's_sign": {"agree": 2, "disagree": 0}, "on_each_pair's_order": {"agree": 0, "disagree": 0, "too_close_to_tell": 1}, "mean_difference": 0.085, "mean_absolute_difference_as_percent_of_the_mean_size": 27.0, "mean_absolute_difference_in_changes_between_members_as_percent_of_their_mean_size": 33.3}, "ωB97M-V against r²SCAN+rVV10": {"on_each_member's_sign": {"agree": 2, "disagree": 0}, "on_each_pair's_order": {"agree": 0, "disagree": 0, "too_close_to_tell": 1}, "mean_difference": 0.05, "mean_absolute_difference_as_percent_of_the_mean_size": 15.9, "mean_absolute_difference_in_changes_between_members_as_percent_of_their_mean_size": 0.0}, "RPBE against r²SCAN+rVV10": {"on_each_member's_sign": {"agree": 0, "disagree": 2}, "on_each_pair's_order": {"agree": 0, "disagree": 0, "too_close_to_tell": 1}, "mean_difference": 0.535, "mean_absolute_difference_as_percent_of_the_mean_size": 169.8, "mean_absolute_difference_in_changes_between_members_as_percent_of_their_mean_size": 100.0}}}, {"quantity": "the reaction energy, in eV", "methods_and_checks": ["Plane-wave PAW DFT on slabs in the DFT code, with no zero-point terms. A learned potential proposed the structures, r²SCAN+rVV10 converged them, and any other method is a single point on those. This sort of step hasn't been checked against measurements. Where 17 of our saddles' energies from the gas were set against experiments, mostly for small molecules on silicon and metals, r²SCAN+rVV10 was off by 0.38 eV on average (70% of their mean size), and too low in 16. On the same structures the error was 0.30 eV (55%) in rev-vdW-DF2, 0.28 eV (51%) in RPBE. RPBE has no dispersion term, so can put a state that dispersion binds, as it does a large adsorbed molecule, far too high. The methods' agreement is therefore also counted without it. A value “on a cluster” is a hybrid's on the slab, corrected to the named method on a cluster that is cut from it, and so isn't independent of that hybrid's."], "members": [{"member": "H", "note": "Its own record lists a doubt.", "r²SCAN+rVV10": -4.03, "HSE06-D3(BJ)": -3.98, "rev-vdW-DF2": -3.6, "RPBE": -2.95, "ωB97M-V": -4.23}, {"member": "Me", "note": "Its own record lists a doubt. In RPBE another of its products lies lower.", "r²SCAN+rVV10": -3.01, "HSE06-D3(BJ)": -2.91, "rev-vdW-DF2": -2.69, "RPBE": -1.99, "ωB97M-V": -3.21}], "agreement": {"margin": 0.03, "all methods but RPBE": {"on_each_member's_sign": {"agree": 2, "disagree": 0}, "on_each_pair's_order": {"agree": 1, "disagree": 0}}, "all methods": {"on_each_member's_sign": {"agree": 2, "disagree": 0}, "on_each_pair's_order": {"agree": 1, "disagree": 0}}, "HSE06-D3(BJ) against r²SCAN+rVV10": {"on_each_member's_sign": {"agree": 2, "disagree": 0}, "on_each_pair's_order": {"agree": 1, "disagree": 0}, "mean_difference": 0.075, "mean_absolute_difference_as_percent_of_the_mean_size": 2.1, "mean_absolute_difference_in_changes_between_members_as_percent_of_their_mean_size": 4.9}, "rev-vdW-DF2 against r²SCAN+rVV10": {"on_each_member's_sign": {"agree": 2, "disagree": 0}, "on_each_pair's_order": {"agree": 1, "disagree": 0}, "mean_difference": 0.375, "mean_absolute_difference_as_percent_of_the_mean_size": 10.7, "mean_absolute_difference_in_changes_between_members_as_percent_of_their_mean_size": 10.8}, "ωB97M-V against r²SCAN+rVV10": {"on_each_member's_sign": {"agree": 2, "disagree": 0}, "on_each_pair's_order": {"agree": 1, "disagree": 0}, "mean_difference": -0.2, "mean_absolute_difference_as_percent_of_the_mean_size": 5.7, "mean_absolute_difference_in_changes_between_members_as_percent_of_their_mean_size": 0.0}, "RPBE against r²SCAN+rVV10": {"on_each_member's_sign": {"agree": 2, "disagree": 0}, "on_each_pair's_order": {"agree": 1, "disagree": 0}, "mean_difference": 1.05, "mean_absolute_difference_as_percent_of_the_mean_size": 29.8, "mean_absolute_difference_in_changes_between_members_as_percent_of_their_mean_size": 5.9}}}]}